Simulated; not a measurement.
{"formula": "Ba2MnTiO6", "space_group": "Fm-3m", "property": "relaxed structure and formation energy", "method": {"name": "r²SCAN+U (U = 1.7 eV on Mn and 1.4 eV on Ti)", "program": "dft", "known_error": "On oxides and halides with a U in our tests, it missed measured formation enthalpies by 0.03 eV per atom and volumes by 1% on average. Its competing phases and elements may have used any of our builds. Put on one zero, their energies agreed within 0.13 meV per atom in nine of ten, but about one magnetic run in fifty ended in another state."}, "notes": ["A learned potential took the relaxation's first steps, and DFT finished it. No distortion of lower symmetry was looked for, except any that an order of spins or orbitals brings, so the crystal may be unstable against one.", "The hull is built from a list of measured and predicted phases of these elements, in the same method. Most of those were relaxed by a learned potential and then loosely by DFT, which in a few left the potential's cell as it was.", "The energies of the metals with a U, and of O₂, F₂ and Cl₂, each have a shift that is fitted to measured formation enthalpies.", "The formation energy is relative to bcc Ba, Mn's fitted energy, Ti's fitted energy and O₂'s fitted energy.", "Its gap is called direct or indirect in the zone of the magnetic cell, which is twice as large as the crystal's primitive cell and folds its bands.", "In our tests on oxides, the gap in r²SCAN with a U missed measured ones by 0.5 eV on average, and was about as often too wide as too narrow.", "r²SCAN+U can choose the wrong magnetic order, or give one to a crystal that really has none."], "caution": "Some of these results are doubtful; see the notes after them.", "values": {"formation_energy_eV_per_atom": -2.922, "energy_above_hull_meV_per_atom": 64, "band_gap_eV": 1.74, "gap_is_direct": true, "least_direct_gap_eV": 1.74, "density_g_per_cm3": 6.38, "volume_Å3_per_atom": 12.32, "magnetic_order": "antiferromagnetic", "kind_of_order_is_decided_in_this_method": true, "net_moment_μB_per_formula_unit": 0.0, "dimensions_of_bonding": 3, "is_polar": false, "nearest_neighbours_Å": {"Mn–O": 1.95, "Ti–O": 2.0, "Ba–O": 2.79}, "neighbours": {"Ba": "12 O at 2.79 Å [BaO₁₂ cuboctahedron]", "Mn": "6 O at 1.95 Å [MnO₆ octahedron]", "Ti": "6 O at 2.00 Å [TiO₆ octahedron]", "O": "1 Mn at 1.95 Å, 1 Ti at 2.00 Å (Mn–O–Ti 180°) and 4 Ba at 2.79 Å"}, "shortest_distances_of_other_pairs_Å": {"Ba–Mn": 3.42, "Ba–Ti": 3.42, "Ba–Ba": 3.95, "Mn–Ti": 3.95}, "lowest_mixture_of_other_formulas": [{"formula": "Ba4Mn3TiO12", "space_group": "R-3m", "share_of_atoms": 0.667, "formation_energy_eV_per_atom": -2.769, "structure_is_by_analogy": true}, {"formula": "BaTiO3", "space_group": "R3m", "share_of_atoms": 0.333, "formation_energy_eV_per_atom": -3.412, "structure_is_from": "the Materials Project"}], "energy_above_that_mixture_meV_per_atom": 60}, "structure": {"cell": {"a": 7.899}, "sites": [["Ba", "8c", 0.25, 0.25, 0.25], ["Mn", "4a", 0, 0, 0], ["Ti", "4b", 0.5, 0.5, 0.5], ["O", "24e", 0.2471, 0, 0]], "relaxed_in": "r²SCAN+U (U = 1.7 eV on Mn and 1.4 eV on Ti)", "before_relaxation": {"source": "a calculated one from the Alexandria database", "space_group": "Fm-3m", "cell": {"a": 8.003}, "sites": [["Ba", "8c", 0.25, 0.25, 0.25], ["Mn", "4a", 0, 0, 0], ["Ti", "4b", 0.5, 0.5, 0.5], ["O", "24e", 0.2484, 0, 0]]}}, "notes_on_the_results": {"notes": ["Through its 12 O, Ba shares faces with 6 Ba, 4 Mn and 4 Ti, and corners with 12 Ba. Through its 6 O, Mn shares faces with 8 Ba, and corners with 6 Ti. Through its 6 O, Ti shares faces with 8 Ba, and corners with 6 Mn.", "The crystal lies 64 meV per atom above another structure of this formula, one from our own calculations in space group R3m. That structure has a formation energy of −2.986 eV per atom and 13.1 Å³ per atom, and is listed with 20 atoms in its primitive cell. On its own mesh of k-points, that structure's gap is 2.4 eV in r²SCAN+U (a full calculation may find another magnetic order, and a gap that differs by about 1 eV).", "In rougher runs, whose k-points may differ, another magnetic order lies only 1.7 meV per Mn above the one that is given, and has a gap in r²SCAN+U that is about 0.5 eV narrower.", "Occupations of the d shells' natural orbitals, out of 1 for each spin, with U = 1.7 eV on Mn and 1.4 eV on Ti: Mn, majority 0.99 × 3, 0.48 × 2 and minority 0.30 × 2, 0.14 × 3; Ti, 0.27 × 2, 0.20 × 3 in both spins."]}, "run_times": {"relaxation_and_ground_state": ["The learned potential PET-OMat, first guess at the structure, which DFT may not use (10 atoms): 9 s on 4 vCPUs (AMD EPYC).", "r²SCAN+U single point, 7 runs (spin-polarised): from 7 s (10 atoms, 4×4×4 k-mesh, light settings) to 13 s (10 atoms, 8×8×8 k-mesh) on 4 vCPUs (AMD EPYC), summing to 71 s.", "r²SCAN+U single point (20 atoms, 256 k-points, spin-polarised): 14 s on 16 vCPUs (AMD EPYC).", "r²SCAN+U relaxation (10 atoms, 4×4×4 k-mesh, spin-polarised, 5 steps): 14 s on 4 vCPUs (AMD EPYC).", "r²SCAN+U single point (10 atoms, 4×4×4 k-mesh, light settings): 3 s on 4 vCPUs (AMD EPYC).", "r²SCAN+U single point with band energies, 2 runs (20 atoms, 256 k-points, spin-polarised): 13 s (bands at 3 k-points) and 18 s (bands at 35 k-points) on 16 vCPUs (AMD EPYC).", "Together these used 18 vCPU-minutes."]}}